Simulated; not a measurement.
{"formula": "LiTaO3", "space_group": "R3c", "property": "point defect", "of": {"defect": "interstitial H"}, "method": {"name": "r²SCAN supercell at one k-point, searched from several starting structures in PBEsol, corrected for its size, and set against HSE06's band edges, with the energies of the states that are stable or nearly so from a larger supercell of 190 atoms", "program": "VASP 6.6.1, with our DFT code for the band edges and the permittivity, and pydefect 0.10.1 for the correction", "known_error": "Hydrogen's levels were 0.07 eV from measured ones on average in eight semiconductors, though in wide gaps it came out deep where a shallow state is also seen; formation energies were 0.5 eV off for Schottky and Frenkel pairs, nearly all in halides, and a like calculation of neutral oxygen vacancies was 0.8 eV off; those tests had no larger supercell."}, "notes": ["Charges from +1 to −1 were calculated, in a supercell of 80 atoms whose images lie 10.3 Å apart. There, at one mean-value k-point, away from Γ, VASP relaxed 15 defect structures with PBEsol, and then, with r²SCAN, the best at each charge that the defect held. A relaxation stops, often at its first step in the second functional, once it is predicted to gain under 4 meV more in the first or 8 meV in the second, and that gain is counted. One that runs out of steps may have up to 50 meV left. The size correction (after Kumagai and Oba) uses a static permittivity of 33 to 39 by axis.", "Only its likeliest places were calculated, so a lower one may have been missed. Only the nearest neighbours are listed, so longer bonds may be left out. In such a compound of Ta, HSE06's gap may be too wide as well as too narrow, and the levels' depths err with it. The edges' error also passes into the formation energies of charged states, and of those with a shallow or localised carrier.", "The remaining notes are on the crystal's structure and ground state.", "In a wide-gap oxide of Ti, V, Nb, Ta, Mo or W, the gap in r²SCAN is typically 0 to 15% below the measured edge of absorption, by our tests.", "With spin–orbit coupling a gap in r²SCAN is usually too narrow, so it needn't be nearer the real one than the gap without."], "caution": "The crystal's structure or ground state is in some doubt; see the notes after the results.", "values": {"host_band_gap_eV": 5.38, "stable_charges": [1, -1], "transition_levels": [{"charges": "+1/-1", "above_valence_band_eV": 4.58, "below_conduction_band_eV": 0.81}], "formation_energy_with_fermi_level_at_valence_band_top_eV": {"+1": -2.52, "-1": 6.63}, "formation_energy_with_fermi_level_in_mid_gap_eV": 0.18, "growth_for_these_energies": {"favours_the_defect": "most", "chemical_potentials_from_elements_at_0_K_eV": {"H": -0.71}, "in_equilibrium_with": ["H₂ gas at 1000 K and 1 bar"]}}, "structure": {"cell": {"a": 5.136, "c": 13.8}, "sites": [["Li", "6a", 0, 0, 0], ["Ta", "6a", 0, 0, 0.2168], ["O", "18b", 0.0471, 0.3437, 0.2856]], "relaxed_in": "r²SCAN", "starting_structure": "a measured one from the Crystallography Open Database"}, "ground_state": {"method": "r²SCAN", "program": "our DFT code", "energy_above_hull_meV_per_atom": 0, "magnetic_order": "none"}, "notes_on_the_results": {"notes": ["Aligned by the mean electrostatic potential, HSE06's valence-band top lies 0.73 eV below r²SCAN's, and its conduction-band bottom 0.31 eV above r²SCAN's, whose gap is 4.35 eV with the supercell's settings. These values leave out spin–orbit coupling, which narrows the ground state's gap by 0.13 eV. Unless it is said below, a deep level stays put while those edges move, so its depth changes by that edge's shift.", "With r²SCAN, VASP also relaxed the states that are stable or nearly so in a larger supercell, of 190 atoms whose images lie 13.7 Å apart, and corrected them likewise. That changed their energies by +0.02 eV at +1, 0.00 eV at 0, −0.01 eV at 0 with the electron trapped and −0.01 eV at −1. The results include those changes, while the structures, the relaxation that follows a capture and any other state's energy are the first cell's. Counting from the valence-band top, the first cell alone gave (+1/−1) at 4.59 eV.", "The level (+1/−1) takes more than one electron at once (negative U), and there the charge 0 lies 0.33 eV higher with its electron self-trapped (and its self-interaction taken out).", "At a charge of +1, it has 1 O at 1.00 Å, and one Li atom has moved 1.0 Å away from it. At a charge of −1, it has 1 Ta at 1.72 Å and 1 Li at 1.89 Å.", "The following capture's numbers are only for information, and aren't settled, since one of its two states is never stable. At a charge of 0 the defect can capture a hole from the valence-band top, which frees 4.90 eV. The atoms then move, by 1.5 amu^½ Å in mass-weighted distance, and give 0.76 eV to phonons, so the emission peaks at 4.14 eV. Of that relaxation, 0.33 eV is the correction for the cell's size, mostly for the ions' polarisation beyond it. The motion and its forces are only those within the cell. By the forces that set off that motion, the phonons' mean energy is 91 meV, and so the Huang–Rhys factor is 8.3. That makes the band 0.62 eV wide at half its height in the cold, and 0.64 eV at 300 K. The two states' parabolas cross 5.7 eV up, which is the classical barrier to capture without light. Any error in HSE06's gap passes into these energies. This capture is at the level (+1/0), 4.90 eV above the valence-band top and 0.48 eV below the conduction-band bottom. That isn't among the levels above, since the state at a charge of 0 misses being stable by 0.33 eV where it comes nearest. In that state the electron traps itself. 49% of its orbital is on one Ta, with 28% in all on three more Ta nearby. The first Ta's 6 bonds to O, of 1.90 to 2.09 Å, lengthen by between 0.01 and 0.07 Å.", "With the Fermi level at the valence-band top, the formation energy is 2.39 eV at a charge of 0. By these runs that charge is never stable.", "H₂ is taken as no richer than at 1000 K and 1 bar, and all else is at 0 K. Steam and hydrogen's other gaseous compounds are counted only as solids at 0 K, so in a crystal that hydrogen reduces easily the true formation energy is higher. With the Fermi level less than 2.52 eV above the valence-band top its energy is below zero, so it would form until it had pushed the Fermi level back.", "The remaining notes are on the crystal's structure and ground state.", "Learned potentials relaxed some other structures of this formula and put them higher, and DFT didn't calculate them, so one may still be lower."]}, "run_times": {"this_property": ["Our DFT code, r²SCAN single point (10 atoms, 108 k-points): 4 s on 4 vCPUs (Intel Xeon 6975P-C).", "Our DFT code, HSE06 single point with band energies (10 atoms, 4×4×4 k-mesh, bands at 3 k-points): 14 s on 16 vCPUs (Intel Xeon).", "Our DFT code, r²SCAN single point with band energies (10 atoms, 6×6×6 k-mesh, bands at 4 k-points): 6 s on 4 vCPUs (AMD EPYC 9R45).", "Our DFT code, r²SCAN DFPT Γ-point phonons, permittivity and Born charges with their ground state (10 atoms, 108 k-points, 108-point k-mesh for the density and further k-points of its own for the field's response): 42 s on 4 vCPUs (Intel Xeon Platinum 8259CL).", "pydefect, finite-size charge corrections, 22 runs: 2 to 4 s each on 4 vCPUs, summing to 49 s.", "Its runs, timed or not, include those on the perfect crystal, and any on an element, but not those behind its hull of competing phases."]}}